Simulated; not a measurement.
{"formula": "HfZrPd2Sn2", "space_group": "Pm", "property": "Mössbauer parameters", "of": {"nucleus": "119Sn"}, "method": {"name": "r²SCAN", "program": "dft", "known_error": "In our tests its isomer shifts missed 27 measured ones by 0.12 mm/s on average, and its splittings were typically a quarter off, and too large for tin(II)."}, "notes": ["The parameters are for atoms at rest. Velocities are for the γ ray of 23.87 keV. The splitting has the sign of eQVzz, for the excited level's tabulated quadrupole moment Q of −132 mb (Stone, IAEA, INDC(NDS)-0833, 2021). A site's number counts its element's sites in the structure's order.", "The isomer shift is against CaSnO₃ or SnO₂, from the density at the nucleus by a straight line that is fitted to the measured shifts of 27 sites. How well it ranks similar crystals hasn't been tested.", "Spin–orbit coupling is left out, which can move the gradients at and beside Hf and Sn. In our tests it moved some heavy elements' by next to nothing, and Bi's in Bi₂Se₃ by over half.", "Where the asymmetry is near 1, the signs and Vzz's axis say little.", "The remaining notes are on the crystal's structure and ground state.", "In an intermetallic compound, boride, carbide or silicide of a transition metal, the gap in r²SCAN can be too wide as well as too narrow."], "structure": {"cell": {"a": 8.967, "b": 4.483, "c": 13.45, "beta": 109.47}, "sites": [["Hf", "1a", 0, 0, 0], ["Hf", "1a", 0.2501, 0, 0.5003], ["Hf", "1a", 0.4999, 0, 0], ["Hf", "1b", 0.1252, 0.5, 0.7503], ["Zr", "1a", 0.75, 0, 0.5003], ["Zr", "1b", 0.375, 0.5, 0.25], ["Zr", "1b", 0.6251, 0.5, 0.7503], ["Zr", "1b", 0.875, 0.5, 0.25], ["Pd", "1a", 0.1877, 0, 0.8751], ["Pd", "1a", 0.4364, 0, 0.3758], ["Pd", "1a", 0.6879, 0, 0.8764], ["Pd", "1a", 0.9392, 0, 0.3757], ["Pd", "1b", 0.062, 0.5, 0.1236], ["Pd", "1b", 0.3111, 0.5, 0.625], ["Pd", "1b", 0.5615, 0.5, 0.1237], ["Pd", "1b", 0.8144, 0.5, 0.6262], ["Sn", "1a", 0.1247, 0, 0.2495], ["Sn", "1a", 0.3745, 0, 0.7502], ["Sn", "1a", 0.6248, 0, 0.2498], ["Sn", "1a", 0.8761, 0, 0.751], ["Sn", "1b", 0.0008, 0.5, 0.5005], ["Sn", "1b", 0.2496, 0.5, 0.9993], ["Sn", "1b", 0.4997, 0.5, 0.5007], ["Sn", "1b", 0.75, 0.5, 0.0001]], "relaxed_in": "r²SCAN", "starting_structure": "a calculated one from the Open Quantum Materials Database"}, "values": {"sites": {"Sn1": {"isomer_shift_mm_per_s": 1.53, "quadrupole_splitting_mm_per_s": -0.11, "Vzz_1e21_V_per_m2": 1.34, "asymmetry": 0.13, "Vzz_axis": "at 53° to its shortest bond (to Pd)"}, "Sn2": {"isomer_shift_mm_per_s": 1.51, "quadrupole_splitting_mm_per_s": -0.09, "Vzz_1e21_V_per_m2": 1.05, "asymmetry": 0.38, "Vzz_axis": "at 81° to its shortest bond (to Pd)"}, "Sn3": {"isomer_shift_mm_per_s": 1.55, "quadrupole_splitting_mm_per_s": 0.08, "Vzz_1e21_V_per_m2": -0.85, "asymmetry": 0.66, "Vzz_axis": "along b"}, "Sn4": {"isomer_shift_mm_per_s": 1.52, "quadrupole_splitting_mm_per_s": 0.08, "Vzz_1e21_V_per_m2": -0.93, "asymmetry": 0.22, "Vzz_axis": "towards a neighbouring Pd"}, "Sn5": {"isomer_shift_mm_per_s": 1.51, "quadrupole_splitting_mm_per_s": 0.08, "Vzz_1e21_V_per_m2": -0.98, "asymmetry": 0.07, "Vzz_axis": "towards a neighbouring Pd"}, "Sn6": {"isomer_shift_mm_per_s": 1.5, "quadrupole_splitting_mm_per_s": -0.07, "Vzz_1e21_V_per_m2": 0.76, "asymmetry": 0.9, "Vzz_axis": "along a"}, "Sn7": {"isomer_shift_mm_per_s": 1.53, "quadrupole_splitting_mm_per_s": 0.09, "Vzz_1e21_V_per_m2": -1.04, "asymmetry": 0.52, "Vzz_axis": "at 29° to its shortest bond (to Pd)"}, "Sn8": {"isomer_shift_mm_per_s": 1.5, "quadrupole_splitting_mm_per_s": 0.11, "Vzz_1e21_V_per_m2": -1.35, "asymmetry": 0.02, "Vzz_axis": "at 54° to its shortest bond (to Pd)"}}, "mean_isomer_shift_mm_per_s": 1.52}, "ground_state": {"method": "r²SCAN", "program": "dft", "energy_above_hull_meV_per_atom": 0, "magnetic_order": "none"}, "notes_on_the_results": {"notes": ["By Löwdin's projections, Sn1's valence shell holds 1.36 s and 3.20 p electrons, of which the p orbital along the axis of Vzz holds 1.07 electrons, and the two across it 1.07 each on average; Sn2's valence shell holds 1.35 s and 3.20 p electrons, of which the p orbital along the axis of Vzz holds 1.06 electrons, and the two across it 1.07 each on average; Sn8's valence shell holds 1.34 s and 3.19 p electrons, of which the p orbital along the axis of Vzz holds 1.06 electrons, and the two across it 1.06 each on average. These counts move charge from anions to cations, so they compare only between sites with like neighbours, and to about 0.03 electron. In our tests an imbalance of under 0.2 electron followed the gradient poorly. In a few test crystals an s electron was worth about +3.6 mm/s of shift, and a p electron −0.4."]}, "run_times": {"this_property": ["r²SCAN single point with electric field gradients (24 atoms, 72 k-points): 38 s on 16 vCPUs (AMD EPYC).", "r²SCAN single point (24 atoms, 72 k-points): 61 s on 16 vCPUs (AMD EPYC).", "Together these used 26 vCPU-minutes."]}}